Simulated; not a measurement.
{"formula": "Li2HfS3", "space_group": "C2/c", "property": "effective masses", "method": {"name": "r²SCAN without spin–orbit coupling or phonons, as the bare bands' conductivity masses, averaged over each edge's carriers at 300 K", "program": "The DFT code and BoltzTraP2 26.3.1", "known_error": "In our tests against HSE06 with spin–orbit coupling, r²SCAN's mean masses were 8% off for the electrons of 12 semiconductors and 13% off for the holes of nine, which were mostly too light."}, "notes": ["A carrier's mass is the harmonic mean over directions.", "The distance to the next band is the least at one k-point, among the states within 0.1 eV of the edge.", "Coordinates of k are in the reciprocal axes of the conventional cell.", "The remaining notes are on the crystal's structure and ground state.", "The gap in r²SCAN is typically 20 to 30% too narrow, by our tests."], "caution": "The crystal's structure or ground state is in some doubt; see the notes after the results.", "structure": {"cell": {"a": 6.478, "b": 10.971, "c": 6.352, "beta": 110.94}, "sites": [["Li", "4e", 0, 0.2467, 0.25], ["Li", "4e", 0, 0.5854, 0.25], ["Hf", "4e", 0, 0.9144, 0.25], ["S", "4c", 0.25, 0.25, 0], ["S", "8f", 0.2363, 0.0774, 0.5076]], "relaxed_in": "r²SCAN", "starting_structure": "a calculated one from the Open Quantum Materials Database"}, "values": {"electron_mass_mₑ": 0.45, "electron_masses_by_direction_mₑ": {"at 4° from [101]": 0.3, "along b": 0.37, "at 2° from [10−1]": 1.5}, "electron_density_of_states_mass_mₑ": 0.56, "effective_density_of_conduction_states_at_300_K_per_cm3": 1e+19, "conduction_bottom_at": "zone-boundary point k = (0, 1, 0)", "distance_to_the_next_conduction_band_eV": 1.1, "hole_mass_mₑ": 0.65, "hole_masses_by_direction_mₑ": {"at 5° from c": 0.37, "along b": 0.85, "at 5° from the normal to the bc plane": 1.2}, "hole_density_of_states_mass_mₑ": 0.74, "effective_density_of_valence_states_at_300_K_per_cm3": 1.6e+19, "valence_top_at": "Γ", "distance_to_the_next_valence_band_eV": 0.06}, "ground_state": {"method": "r²SCAN", "program": "dft", "energy_above_hull_meV_per_atom": 22, "magnetic_order": "none"}, "notes_on_the_results": {"notes": ["The remaining notes are on the crystal's structure and ground state.", "The crystal lies 22 meV per atom above another structure of this formula, one from Alexandria in space group C2/m."]}, "run_times": {"this_property": ["r²SCAN single point with band energies, 5 runs (12 atoms, 60 k-points): from 8 s (bands at 88 k-points) to 19 s (bands at 320 k-points) on 16 vCPUs (Intel Xeon), summing to 70 s.", "BoltzTraP2, band interpolation and Boltzmann transport (12 atoms, 6 bands, 588 irreducible k-points): 8 s on 4 vCPUs (Intel Xeon).", "Together these used 19 vCPU-minutes."]}}